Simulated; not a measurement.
{"formula": "PaMnH6", "space_group": "R-3m", "property": "spin–orbit splittings at the band edges", "method": {"name": "r²SCAN with spin–orbit coupling", "program": "dft", "known_error": "In our tests on 11 semiconductors with no atom heavier than tellurium, r²SCAN's split-off energies were typically 5% under the measured ones (in Carrier and Wei, arXiv:cond-mat/0403409), while its gaps are usually too narrow, and its spin splittings have had only one test against measurement (Sakano et al., arXiv:1205.3005)."}, "notes": ["The bands, and so the gap, were made self-consistent with spin–orbit coupling, with no atom moved.", "The crystal has an inversion, which with time reversal keeps every level twofold, so no band's spins are split.", "Coordinates of k are in the reciprocal axes of the conventional cell.", "The remaining notes are on the crystal's structure and ground state.", "Few compounds of Pa have been made, so a missing competing phase is likelier than usual."], "structure": {"cell": {"a": 4.264, "c": 10.683}, "sites": [["Pa", "3a", 0, 0, 0], ["Mn", "3b", 0, 0, 0.5], ["H", "18h", 0.1518, 0.8482, 0.2454]], "relaxed_in": "r²SCAN", "starting_structure": "a calculated one from the Alexandria database"}, "values": {"r²SCAN_gap_without_the_coupling_eV": 0.57, "r²SCAN_gap_with_the_coupling_eV": 0.57, "valence_top_at": "near k = (0, 0.4, 1.38)", "conduction_bottom_at": "near k = (0, 0, 0.42)", "valence_spin_splitting_meV": 0, "valence_spin_splitting_coefficient_α_eV_Å": 0, "conduction_spin_splitting_meV": 0, "conduction_spin_splitting_coefficient_α_eV_Å": 0}, "ground_state": {"method": "r²SCAN", "program": "dft", "energy_above_hull_meV_per_atom": 0, "magnetic_order": "none"}, "notes_on_the_results": {"notes": ["Without the coupling, neither edge is a threefold level that lies clear of the other bands, so no split-off energy is given.", "The remaining notes are on the crystal's structure and ground state.", "At its size, the gap in r²SCAN is typically 20 to 40% too narrow, by our tests, and can be under half the real one."]}, "run_times": {"this_property": ["r²SCAN+SOC single point with band energies (8 atoms, 320 k-points, with a search for the band edges over many further k-points): 8 s on 16 vCPUs (Intel Xeon)."]}}